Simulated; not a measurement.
{"formula": "Ag2BeSiSe4", "space_group": "I-4", "property": "point defect", "of": {"defect": "Be on Si's site"}, "method": {"name": "DD-RSH-CAM supercell at one k-point, with the atoms held where r²SCAN left them after a search in PBEsol, and corrected for its size", "program": "VASP 6.6.1, with our DFT code for the band gap and the permittivities, and pydefect 0.10.1 for the correction", "known_error": "This sort of defect wasn't checked systematically, but donors' levels deeper than 0.1 eV were 0.4 eV from measured ones on average, and anion vacancies' 0.2 eV."}, "notes": ["Charges from +2 to −2 were calculated, in a supercell of 48 atoms whose images lie 10.7 Å apart. There, at one mean-value k-point, away from Γ, VASP relaxed 15 defect structures with PBEsol, and then, with r²SCAN, the best at each charge that the defect held. A relaxation stops, often at its first step in the second functional, once it is predicted to gain under 4 meV more in the first or 8 meV in the second, and that gain is counted. One that runs out of steps may have up to 50 meV left. The size correction (after Kumagai and Oba) uses a static permittivity of 8.9 to 9.6 by axis.", "VASP then ran DD-RSH-CAM on four of the defect's structures and on the perfect cell, with the atoms held. Those are the states that were stable in r²SCAN or might become so, and the hybrid hasn't tested any other charge. The valence-band top is the perfect cell's highest level, moved by r²SCAN's step from its k-point to the true top, and the gap of 2.9 eV is DD-RSH-CAM's by our DFT code. DD-RSH-CAM's share of exact exchange falls from 100% at short range to 14% at long range, which is the inverse of the crystal's electronic permittivity, and is half way between at 0.4 Å.", "This Be has no valence electron left to give once the defect's charge is −2, so at 0 the further holes are on the host's atoms. Only the nearest neighbours are listed, so longer bonds may be left out.", "The remaining notes are on the crystal's structure and ground state.", "r²SCAN puts Cu's and Ag's filled d levels too high, so such a compound's gap is typically 0.6 to 1.1 eV too narrow, and can close."], "caution": "Some of these results are doubtful; see the notes after them.", "values": {"host_band_gap_eV": 2.9, "stable_charges": [0, -1, -2], "further_charges_may_be_stable": true, "transition_levels": [{"charges": "0/-1", "above_valence_band_eV": null, "below_conduction_band_eV": null}, {"charges": "-1/-2", "above_valence_band_eV": null, "below_conduction_band_eV": null}]}, "structure": {"cell": {"a": 5.907, "c": 10.243}, "sites": [["Ag", "2a", 0, 0, 0], ["Ag", "2c", 0, 0.5, 0.25], ["Be", "2b", 0, 0, 0.5], ["Si", "2d", 0, 0.5, 0.75], ["Se", "8g", 0.1946, 0.2484, 0.6219]], "relaxed_in": "r²SCAN", "starting_structure": "a calculated one from the Alexandria database"}, "ground_state": {"method": "r²SCAN", "program": "our DFT code", "energy_above_hull_meV_per_atom": 17, "magnetic_order": "none"}, "notes_on_the_results": {"notes": ["A carrier that is widely spread in r²SCAN isn't shown to be localised in the hybrid. In so small a cell its exchange with itself and the size correction then make its level too deep, so that isn't settled. In our tests such acceptors came out 0.15 to 0.35 eV deeper than measured.", "A charge of +1 isn't counted, since its last carriers may belong to the host, and stay near the defect only in so small a cell. But it may be a real state of the defect.", "As the Fermi level rises through the gap, the defect's charge seems to go from +1 to 0, then −1, then −2. (+1/0) isn't settled, and came out 0.22 eV above the valence-band top and 2.68 eV below the conduction-band bottom. (0/−1) isn't settled, and came out 0.99 eV above the valence-band top and 1.91 eV below the conduction-band bottom. (−1/−2) isn't settled, and came out 1.05 eV above the valence-band top and 1.85 eV below the conduction-band bottom.", "Counting from the valence-band top, the study from r²SCAN's energies, in HSE06's gap of 2.4 eV, has (0/−1) at 0.60 eV; (−1/−2) at 0.67 eV. That puts (0/−1) 1.84 eV and (−1/−2) 1.77 eV below HSE06's conduction-band bottom. Not all of that study's levels are settled.", "At a charge of −2, it has 4 Se at 2.23 Å, where Si had 4 Se at 2.29 Å. At a charge of −1, with one unpaired electron and 39% of the atoms' spin on two Se, it has 4 Se at 2.20 to 2.24 Å, where Si had 4 Se at 2.29 Å. At a charge of 0, it has 4 Se at 2.13 to 2.29 Å, where Si had 4 Se at 2.29 Å, and lies 0.4 Å off the site, and one Ag atom has moved 0.8 Å away from the defect's site, and two Se have formed a bond of 2.49 Å. At a charge of +1, with one unpaired electron and 36% of the atoms' spin on two Se, it has 4 Se at 2.14 to 2.28 Å, where Si had 4 Se at 2.29 Å, and lies 0.4 Å off the site, and one Ag atom has moved 0.8 Å away from the defect's site, and two Se have formed a bond of 2.49 Å."]}, "run_times": {"this_property": ["Our DFT code, r²SCAN DFPT permittivity and Born charges with their ground state (8 atoms, 5×5×5 k-mesh, further k-points of its own for the field's response): 2.0 min on 4 vCPUs (Intel Xeon 6975P-C).", "Our DFT code, RPA@r²SCAN dielectric matrix at one q-point with its ground state (8 atoms, 4 k-points, 745 empty bands, 150 eV screening cutoff): 13 s on 16 vCPUs (AMD EPYC).", "Our DFT code, DD-RSH-CAM single point (8 atoms, 4×4×4 k-mesh): 43 s on 16 vCPUs (AMD EPYC).", "Our DFT code, DD-RSH-CAM's screened stand-in single point with band energies (8 atoms, 4×4×4 k-mesh, bands at 2 k-points): 49 s on 16 vCPUs (AMD EPYC).", "Our DFT code, r²SCAN single point (8 atoms, 4×4×4 k-mesh): 11 s on 4 vCPUs (AMD EPYC).", "Our DFT code, HSE06 single point with band energies (8 atoms, 4×4×4 k-mesh, bands at 2 k-points): 35 s on 16 vCPUs (AMD EPYC).", "Our DFT code, r²SCAN single point with band energies (8 atoms, 5×5×5 k-mesh, bands at 4 k-points): 9 s on 4 vCPUs (AMD EPYC).", "Our DFT code, r²SCAN DFPT Γ-point phonons, permittivity and Born charges with their ground state (8 atoms, 5×5×5 k-mesh, further k-points of its own for the field's response): 58 s on 16 vCPUs (AMD EPYC).", "pydefect, finite-size charge corrections, 21 runs: 2 to 4 s each on 4 vCPUs, summing to 50 s.", "Its runs, timed or not, include those on the perfect crystal, and the semilocal search for the defect's structures."]}}